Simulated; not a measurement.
{"material": "TiAl(101) on MoO₂(−101) (tugarinovite structure)", "family": "metal films on ceramics with which they would react", "design": {"metal": "TiAl(101)", "substrate": "MoO2(-101)"}, "interface": "TiAl(101) on MoO₂(−101) (tugarinovite structure)", "metal_structure": "L1₀", "model": "A clean film on a clean face, at 0 K. It is strained to a common cell with at least six of its atoms to a layer, and never to a smaller one or a multiple of that, even where the two lattices match, so it usually meets the face at many different sites. The work of adhesion is the work to part them, or twice the metal's surface energy if that is less. The contact angle follows from it by the Young–Dupré equation.", "method": "r²SCAN+rVV10 with PAW at 450 eV, in the DFT code. The learned potential PET-MAD searched for the face's reconstruction and the film's placing, and DFT relaxed the lowest that it found, with the ceramic's lower half held and the film's outer layers rigid. There is no dipole correction. Each material's crystal and surface energy, and an insulator's band edges, were calculated once beforehand, and aren't among this design's timed runs.", "check_against_measurements": {"summary": "This method failed its check. On 45 pairs that would react, changes in the work of adhesion were 1.3 J/m² from those of liquid drops, mostly read at second hand, where 0.45 was allowed and predicting none gives 0.94. Under half of the large changes had the right sign. The drops' works were divided by 0.78, for temperature. A real drop lies on the products of its reaction, while this film lies on the unreacted crystal. The angle was not scored, and the height and any barrier are unchecked.", "properties": {}}, "known_limit": "There is no Hubbard U, and no spin unless the metal is a magnet, so the oxide's metal ions at the cut face may be poorly described.", "warnings": ["The film is perfectly ordered, and none of its elements is let gather at a face. Its contact angle is only formal."], "work_of_adhesion_J_per_m2": 3.54, "work_to_part_J_per_m2": 3.54, "work_to_part_before_sides_relax_J_per_m2": 6.99, "work_to_part_by_PET_MAD_J_per_m2": 2.72, "given_back_as_sides_relax_J_per_m2": {"film": 0.43, "ceramic": 3.02}, "contact_angle_degrees": 43, "metal_surface_energy_J_per_m2": 2.05, "ceramic_surface_energy_mean_of_both_faces_J_per_m2": 2.04, "first_layer_above_highest_ceramic_atom_angstrom": 0.97, "first_layer_to_nearest_ceramic_atom": {"Al–O": {"least_angstrom": 1.78, "mean_angstrom": 2.38, "film_atoms": 4, "film_atoms_near_the_least": 2, "near_means_within_angstrom": 0.35}, "Al–Mo": {"least_angstrom": 2.63, "mean_angstrom": 2.88, "film_atoms": 4, "film_atoms_near_the_least": 2, "near_means_within_angstrom": 0.35}, "Ti–O": {"least_angstrom": 1.94, "mean_angstrom": 2.0, "film_atoms": 4, "film_atoms_near_the_least": 4, "near_means_within_angstrom": 0.35}, "Ti–Mo": {"least_angstrom": 2.65, "mean_angstrom": 2.79, "film_atoms": 4, "film_atoms_near_the_least": 3, "near_means_within_angstrom": 0.35}}, "in_the_top_angstrom_of_a_cell_of_the_bare_face": "2 O", "area_angstrom2": 54.1, "film_principal_strains": [-0.0009, -0.0222], "angle_as_laid_between_film_shortest_in_plane_bond_and_face_shortest_repeat_degrees": 29.8, "k_mesh": [5, 3, 1], "crystals": ["MoO₂ is indexed in P21/c, with a = 5.522 Å, b = 4.864 Å, c = 5.625 Å, β = 120.2°, as DFT relaxed it. It started from the Materials Project's entry mp-559140, which PET-MAD relaxed first.", "TiAl is indexed in P4/mmm, with a = 2.806 Å, c = 4.057 Å, as DFT relaxed it. It started from the Materials Project's entry mp-1953, which PET-MAD relaxed first."], "structure_relaxed_by_PET_MAD": {"cell_angstrom": [[-5.561, 0.0, 0.0], [0.0, -9.727, 0.0], [0.0, 0.0, 28.82]], "elements": ["O", "O", "O", "O", "Mo", "Mo", "Mo", "Mo", "O", "O", "O", "O", "O", "O", "O", "O", "Mo", "Mo", "Mo", "Mo", "O", "O", "O", "O", "O", "O", "O", "O", "Mo", "Mo", "Mo", "Mo", "O", "O", "O", "O", "O", "O", "O", "O", "Mo", "Mo", "Mo", "Mo", "O", "O", "O", "O", "Ti", "Ti", "Ti", "Ti", "Al", "Al", "Al", "Al", "Ti", "Ti", "Ti", "Ti", "Al", "Al", "Al", "Al", "Ti", "Ti", "Ti", "Ti", "Al", "Al", "Al", "Al", "Ti", "Ti", "Ti", "Ti", "Al", "Al", "Al", "Al"], "positions_angstrom": [[-1.455, -9.541, 5.5], [-1.455, -4.677, 5.5], [-4.354, -0.804, 5.898], [-4.354, -5.668, 5.898], [-2.845, -4.885, 6.731], [-2.845, -0.021, 6.731], [-0.232, -0.09, 6.943], [-0.232, -4.954, 6.943], [-4.331, -3.832, 7.688], [-4.331, -8.696, 7.688], [-1.591, -3.801, 7.896], [-1.591, -8.664, 7.896], [-2.921, -1.346, 8.111], [-2.921, -6.21, 8.111], [-0.251, -1.479, 8.22], [-0.251, -6.343, 8.22], [-4.225, -2.431, 9.199], [-4.225, -7.294, 9.199], [-1.755, -2.411, 9.308], [-1.755, -7.274, 9.308], [-0.179, -3.384, 10.226], [-0.179, -8.248, 10.226], [-3.039, -3.485, 10.389], [-3.039, -8.349, 10.389], [-4.377, -1.054, 10.517], [-4.377, -5.917, 10.517], [-1.617, -0.968, 10.679], [-1.648, -5.823, 10.686], [-0.118, -4.862, 11.65], [-0.084, -9.679, 11.617], [-3.159, -9.794, 11.734], [-3.186, -4.861, 11.716], [-1.588, -3.929, 12.723], [-1.613, -8.784, 12.611], [-4.476, -3.86, 12.856], [-4.383, -8.671, 12.791], [-0.188, -1.306, 13.075], [-0.262, -6.357, 13.065], [-3.083, -1.451, 13.077], [-3.036, -6.228, 13.084], [-1.491, -2.393, 14.126], [-1.769, -7.389, 14.035], [-4.526, -2.444, 14.165], [-4.367, -7.288, 14.167], [-2.947, -3.671, 15.108], [-2.931, -8.773, 15.081], [0.526, -5.51, 15.296], [-0.259, -8.636, 15.137], [-5.701, -7.077, 16.431], [-6.774, -4.666, 15.525], [-4.278, -9.462, 16.296], [-8.463, -11.938, 16.526], [-4.005, -4.57, 16.404], [-5.696, -11.923, 16.465], [-8.359, -6.986, 16.464], [-7.101, -9.619, 16.138], [-8.406, -5.436, 18.652], [-4.272, -12.756, 18.734], [-7.052, -7.923, 18.714], [-5.691, -10.328, 18.672], [-5.646, -5.452, 18.69], [-7.049, -12.778, 18.692], [-4.27, -7.898, 18.684], [-8.478, -10.3, 18.69], [-4.262, -6.278, 21.012], [-5.652, -13.574, 21.012], [-8.433, -8.71, 21.012], [-7.042, -11.142, 21.012], [-7.042, -6.278, 21.012], [-8.433, -13.574, 21.012], [-5.652, -8.71, 21.012], [-4.262, -11.142, 21.012], [-5.612, -7.065, 23.32], [-7.002, -4.633, 23.32], [-4.222, -9.497, 23.32], [-8.392, -11.929, 23.32], [-4.222, -4.633, 23.32], [-5.612, -11.929, 23.32], [-8.392, -7.065, 23.32], [-7.002, -9.497, 23.32]]}, "structure_relaxed_by_DFT": {"cell_angstrom": [[-5.561, 0.0, 0.0], [0.0, -9.727, 0.0], [0.0, 0.0, 28.82]], "elements": ["O", "O", "O", "O", "Mo", "Mo", "Mo", "Mo", "O", "O", "O", "O", "O", "O", "O", "O", "Mo", "Mo", "Mo", "Mo", "O", "O", "O", "O", "O", "O", "O", "O", "Mo", "Mo", "Mo", "Mo", "O", "O", "O", "O", "O", "O", "O", "O", "Mo", "Mo", "Mo", "Mo", "O", "O", "O", "O", "Ti", "Ti", "Ti", "Ti", "Al", "Al", "Al", "Al", "Ti", "Ti", "Ti", "Ti", "Al", "Al", "Al", "Al", "Ti", "Ti", "Ti", "Ti", "Al", "Al", "Al", "Al", "Ti", "Ti", "Ti", "Ti", "Al", "Al", "Al", "Al"], "positions_angstrom": [[-1.455, -9.541, 5.5], [-1.455, -4.677, 5.5], [-4.354, -0.804, 5.898], [-4.354, -5.668, 5.898], [-2.845, -4.885, 6.731], [-2.845, -0.021, 6.731], [-0.232, -0.09, 6.943], [-0.232, -4.954, 6.943], [-4.331, -3.832, 7.688], [-4.331, -8.696, 7.688], [-1.591, -3.801, 7.896], [-1.591, -8.664, 7.896], [-2.921, -1.346, 8.111], [-2.921, -6.21, 8.111], [-0.251, -1.479, 8.22], [-0.251, -6.343, 8.22], [-4.225, -2.431, 9.199], [-4.225, -7.294, 9.199], [-1.755, -2.411, 9.308], [-1.755, -7.274, 9.308], [-0.179, -3.384, 10.226], [-0.179, -8.248, 10.226], [-3.039, -3.485, 10.389], [-3.039, -8.349, 10.389], [-4.377, -1.054, 10.517], [-4.377, -5.917, 10.517], [-1.647, -0.973, 10.69], [-1.663, -5.838, 10.693], [-0.119, -4.889, 11.65], [-0.092, -9.68, 11.61], [-3.171, -9.776, 11.722], [-3.186, -4.861, 11.706], [-1.596, -3.932, 12.71], [-1.625, -8.784, 12.614], [-4.472, -3.855, 12.816], [-4.409, -8.654, 12.78], [-0.194, -1.308, 13.046], [-0.272, -6.364, 13.044], [-3.122, -1.455, 13.045], [-3.07, -6.196, 13.106], [-1.468, -2.402, 14.083], [-1.827, -7.376, 14.019], [-4.553, -2.446, 14.116], [-4.372, -7.278, 14.168], [-2.978, -3.674, 15.052], [-2.98, -8.824, 15.006], [0.446, -5.467, 15.329], [-0.292, -8.634, 15.088], [-5.75, -7.079, 16.42], [-6.828, -4.571, 15.68], [-4.312, -9.425, 16.278], [-8.505, -11.885, 16.446], [-4.033, -4.542, 16.394], [-5.717, -11.867, 16.45], [-8.387, -6.952, 16.492], [-7.14, -9.502, 16.21], [-8.392, -5.37, 18.607], [-4.277, -12.71, 18.721], [-7.059, -7.864, 18.69], [-5.687, -10.266, 18.655], [-5.631, -5.402, 18.686], [-7.046, -12.71, 18.628], [-4.26, -7.83, 18.66], [-8.469, -10.252, 18.648], [-4.262, -6.222, 20.986], [-5.652, -13.518, 20.986], [-8.432, -8.654, 20.986], [-7.042, -11.086, 20.986], [-7.042, -6.222, 20.986], [-8.432, -13.518, 20.986], [-5.652, -8.654, 20.986], [-4.262, -11.086, 20.986], [-5.611, -7.009, 23.294], [-7.001, -4.578, 23.294], [-4.221, -9.441, 23.294], [-8.392, -11.873, 23.294], [-4.221, -4.578, 23.294], [-5.611, -11.873, 23.294], [-8.392, -7.009, 23.294], [-7.001, -9.441, 23.294]]}, "notes_on_the_results": {"warnings": ["Relaxed from where they part, the two sides would give 3.91 J/m². The work to part is less, since a side lies lower when it's relaxed as it was first made.", "By PET-MAD's energies of known phases, these two would react, by 1.04 eV an atom. This is their contact before any new phase has grown."]}, "run_times": ["search of a film's placings with PET-MAD (80 atoms): 92 s on 16 vCPUs (AMD EPYC).", "r²SCAN+rVV10 relaxation of a slab, 5 runs (32 to 80 atoms): 35 to 300 s each on 16 vCPUs (AMD EPYC, Intel Xeon)."]}